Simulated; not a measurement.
{"material": "amorphous Si₅₆Al₁₇Ge₁₆Zr₁₁ oxide", "family": "silicate glasses and oxynitrides", "design": {"base": "Si", "second": "Al", "second_percent": 17, "third": "Ge", "third_percent": 16, "fourth": "Zr", "fourth_percent": 11, "nitrogen": 0}, "nominal_atomic_percent": {"Al": 5.83, "Ge": 5.49, "O": 65.69, "Si": 19.21, "Zr": 3.77}, "method": "One cell of this glass, which learned potentials quenched from the melt and DFT then relaxed. One cell's values scatter about the glass's. Springs kept the hot anions from pairing. So fast a quench leaves more disorder than a real glass has, and the composition may really crystallise or unmix. VASP then calculated the cells in r²SCAN+rVV10 at one k-point, without spin. A learned potential proposes how the ions follow a strain or a field, and directions in which it slides are pinned. That can leave one cell's modulus a fifth too high. The moduli are Voigt's averages, an upper bound. Neighbours are counted within 1.32 times the cation's usual distance to its three nearest anions, and their means are over the cations. The mean bond length averages each kind of bond's median. The formation energy is from the elements' crystals and molecules, with no correction. The electrons' responses are plain r²SCAN's. The spectrum is of independent electrons on a finer mesh, with the empty bands raised by HSE06's shift. Tauc's line is fitted where α is 30,000 to 200,000 per cm, and no gap is given where it ends well below the cells' lowest transitions. The index is at 633 nm, from ε∞ in a finite field, with that spectrum's dispersion.", "check_against_measurements": {"summary": "Against measurements on dense films and bulk glasses of oxides and oxynitrides, this method's mean error, and its root-mean-square error in a change, were: density 1% low and 5% (45 cases); Young's modulus 18% low and 21% (29 cases); index 1% high and 3% (34 cases); dielectric constant κ 3% low and 37% (76 cases); Tauc gap 13% low and 23% (31 cases, and 1 with no value). Over amorphous materials of all sorts, they were 1% high and 2% for 50 bond lengths, and 1% high and 13% for 53 coordination numbers. No formation energy or thermal conductivity was compared.", "properties": {"density": {"bar": "met", "least_change_taken_as_resolved": "12%"}, "Young's modulus": {"bar": "missed, with an error in a change of 21% (23% among films), against a bar of 11% and 64% for predicting no change", "least_change_taken_as_resolved": "26%"}, "refractive index": {"bar": "missed, with an error in a change of 4.1% among films, against a bar of 3.5% and 19% for predicting no change", "least_change_taken_as_resolved": "7%"}, "dielectric constant κ": {"bar": "missed, with an error in a change of 37% (45% among films), against a bar of 15% and 90% for predicting no change", "least_change_taken_as_resolved": "57%"}, "Tauc gap": {"bar": "missed, with an error in a change of 23%, against a bar of 9% and 39% for predicting no change", "least_change_taken_as_resolved": "26%"}, "mean bond length": {"bar": "missed, with an error in a change of 2.7% among films, against a bar of 2% and 22% for predicting no change", "least_change_taken_as_resolved": "4%"}, "mean coordination number": {"bar": "missed, with an error in a change of 13% (15% among films), against a bar of 10% and 69% for predicting no change", "least_change_taken_as_resolved": "17%"}}}, "atoms_in_the_cell": {"Al": 6, "Ge": 6, "O": 67, "Si": 19, "Zr": 4}, "density_g_per_cm3": 2.903, "youngs_modulus_gpa": 69.19, "mean_coordination": 4.171, "mean_bond_length_angstrom": 1.724, "formation_energy_ev_per_atom": -2.846, "bulk_modulus_gpa": 41.804, "shear_modulus_gpa": 28.261, "failures": [], "structure_from_the_learned_potential": {"cubic_cell_side_angstrom": 11.377, "positions_angstrom": {"Al": [[2.955, 10.898, 5.271], [3.011, 10.071, 10.428], [0.471, 7.03, 7.314], [4.964, 2.793, 8.011], [2.277, 7.988, 5.067], [1.315, 9.524, 2.747]], "Ge": [[7.555, 1.193, 7.921], [9.934, 4.568, 0.262], [5.055, 1.243, 10.478], [7.118, 10.234, 9.871], [7.934, 6.599, 1.619], [6.53, 8.088, 7.752]], "O": [[9.182, 5.457, 5.56], [9.951, 4.221, 9.953], [2.408, 9.509, 4.171], [5.424, 4.378, 2.357], [10.654, 2.438, 5.627], [1.239, 8.45, 8.081], [8.14, 11.239, 8.862], [2.359, 3.748, 5.095], [0.143, 8.109, 10.803], [10.812, 5.641, 3.458], [1.88, 10.706, 1.672], [11.142, 3.709, 7.765], [11.183, 1.09, 7.844], [1.349, 1.731, 0.859], [3.448, 8.811, 0.197], [10.459, 3.163, 1.091], [7.735, 10.168, 0.096], [6.239, 6.744, 1.319], [2.145, 10.473, 6.871], [4.039, 5.534, 6.14], [3.299, 8.197, 6.436], [1.434, 5.723, 6.709], [2.32, 6.314, 4.343], [9.232, 3.552, 3.727], [6.7, 0.777, 6.466], [8.641, 10.441, 2.464], [6.234, 1.884, 8.862], [9.133, 0.922, 4.166], [3.751, 6.529, 1.829], [10.639, 10.137, 6.037], [7.203, 10.471, 4.586], [6.284, 9.585, 6.935], [0.362, 5.988, 9.213], [10.133, 7.064, 7.411], [6.873, 1.106, 2.878], [4.625, 2.554, 4.346], [7.092, 8.578, 9.335], [8.2, 5.99, 3.22], [4.601, 5.023, 11.343], [8.827, 8.045, 1.29], [5.682, 2.034, 0.452], [10.364, 10.085, 0.49], [4.018, 2.505, 9.595], [4.66, 10.83, 5.337], [3.382, 5.286, 8.655], [5.19, 7.047, 8.064], [1.435, 4.029, 2.054], [5.52, 10.964, 10.031], [9.36, 8.036, 5.069], [2.424, 1.112, 4.935], [1.634, 7.86, 1.962], [10.369, 9.844, 9.185], [11.139, 9.298, 3.479], [1.219, 3.788, 10.11], [2.175, 6.459, 11.168], [3.401, 0.332, 11.124], [11.222, 5.81, 0.551], [0.568, 7.934, 5.567], [11.351, 2.03, 3.162], [8.41, 5.259, 0.581], [3.621, 1.355, 2.142], [5.655, 4.37, 7.857], [8.837, 2.312, 7.582], [7.559, 7.074, 6.807], [3.825, 2.352, 6.833], [1.253, 10.391, 10.208], [3.564, 9.484, 8.889]], "Si": [[5.081, 5.588, 1.401], [6.168, 10.743, 5.806], [0.486, 2.709, 1.794], [11.212, 9.679, 10.538], [3.337, 2.397, 5.29], [2.884, 7.534, 0.889], [9.329, 5.14, 3.997], [0.605, 6.626, 10.705], [4.654, 5.593, 7.642], [10.719, 8.909, 4.977], [10.424, 2.356, 7.206], [0.01, 4.325, 9.202], [7.915, 0.07, 3.501], [8.896, 9.673, 1.093], [2.529, 5.23, 5.668], [10.073, 2.21, 4.154], [9.053, 6.933, 6.251], [2.7, 9.084, 7.63], [2.567, 0.685, 1.175]], "Zr": [[3.184, 4.26, 10.236], [5.342, 2.322, 2.511], [1.148, 5.836, 2.669], [0.138, 10.553, 7.728]]}}, "structure_relaxed_by_dft": {"cubic_cell_side_angstrom": 11.367, "positions_angstrom": {"Al": [[2.942, 10.881, 5.26], [3.026, 10.07, 10.408], [0.468, 7.028, 7.313], [4.938, 2.78, 8.009], [2.276, 7.972, 5.055], [1.317, 9.517, 2.736]], "Ge": [[7.545, 1.202, 7.912], [9.911, 4.558, 0.251], [5.062, 1.253, 10.47], [7.13, 10.224, 9.861], [7.928, 6.601, 1.627], [6.515, 8.084, 7.753]], "O": [[9.171, 5.446, 5.569], [9.926, 4.225, 9.927], [2.403, 9.496, 4.165], [5.432, 4.378, 2.365], [10.668, 2.424, 5.617], [1.252, 8.434, 8.084], [8.144, 11.227, 8.833], [2.34, 3.738, 5.087], [0.193, 8.117, 10.808], [10.793, 5.631, 3.451], [1.894, 10.694, 1.661], [11.133, 3.715, 7.746], [11.159, 1.094, 7.859], [1.345, 1.723, 0.834], [3.451, 8.797, 0.176], [10.455, 3.157, 1.077], [7.768, 10.169, 0.089], [6.235, 6.75, 1.311], [2.144, 10.459, 6.86], [4.027, 5.522, 6.127], [3.301, 8.183, 6.421], [1.426, 5.722, 6.699], [2.306, 6.305, 4.326], [9.224, 3.538, 3.728], [6.66, 0.797, 6.471], [8.621, 10.415, 2.474], [6.223, 1.885, 8.87], [9.139, 0.907, 4.17], [3.753, 6.522, 1.831], [10.632, 10.135, 6.043], [7.208, 10.459, 4.616], [6.256, 9.603, 6.97], [0.359, 5.992, 9.203], [10.121, 7.065, 7.413], [6.863, 1.094, 2.9], [4.611, 2.548, 4.351], [7.094, 8.562, 9.334], [8.188, 5.99, 3.23], [4.603, 5.007, 11.336], [8.849, 8.032, 1.283], [5.692, 2.053, 0.454], [10.387, 10.08, 0.514], [4.005, 2.508, 9.593], [4.648, 10.815, 5.326], [3.372, 5.273, 8.649], [5.179, 7.034, 8.06], [1.446, 4.029, 2.029], [5.531, 10.954, 10.046], [9.361, 8.026, 5.065], [2.405, 1.102, 4.92], [1.64, 7.858, 1.957], [10.363, 9.831, 9.193], [11.136, 9.301, 3.477], [1.196, 3.791, 10.114], [2.177, 6.43, 11.173], [3.411, 0.336, 11.108], [11.2, 5.812, 0.549], [0.572, 7.933, 5.569], [11.352, 2.023, 3.148], [8.389, 5.244, 0.603], [3.609, 1.387, 2.129], [5.64, 4.349, 7.836], [8.824, 2.32, 7.554], [7.539, 7.088, 6.783], [3.79, 2.337, 6.837], [1.268, 10.394, 10.178], [3.579, 9.489, 8.868]], "Si": [[5.085, 5.587, 1.4], [6.152, 10.739, 5.815], [0.491, 2.706, 1.778], [11.222, 9.679, 10.541], [3.313, 2.387, 5.287], [2.892, 7.525, 0.885], [9.312, 5.127, 4.004], [0.607, 6.622, 10.698], [4.642, 5.579, 7.632], [10.714, 8.91, 4.977], [10.417, 2.36, 7.195], [0.001, 4.329, 9.186], [7.915, 0.059, 3.516], [8.911, 9.664, 1.101], [2.514, 5.224, 5.651], [10.077, 2.2, 4.146], [9.042, 6.928, 6.248], [2.707, 9.07, 7.618], [2.569, 0.689, 1.162]], "Zr": [[3.163, 4.264, 10.245], [5.348, 2.326, 2.52], [1.129, 5.837, 2.642], [0.144, 10.552, 7.739]]}}, "run_times": ["melt and quench on the learned potential PET-MAD-S 1.6 (with VASP's single points, to correct its pressure), 6 runs (99 to 102 atoms): 3,440 to 6,379 s each on 4 vCPUs (AMD EPYC, Intel Xeon).", "r²SCAN+rVV10 relaxation in VASP, 6 runs (99 to 102 atoms): 434 to 1,296 s each on 16 vCPUs (AMD EPYC, Intel Xeon).", "r²SCAN response to a field in VASP, 4 runs (99 to 102 atoms): 1,174 to 2,251 s each on 16 vCPUs (AMD EPYC).", "r²SCAN+rVV10 force constants in VASP, 4 runs (99 to 102 atoms): 820 to 1,528 s each on 16 vCPUs (AMD EPYC, Intel Xeon).", "r²SCAN+rVV10 elastic constants in VASP, 6 runs (99 to 102 atoms): 1,256 to 2,011 s each on 16 vCPUs (AMD EPYC, Intel Xeon).", "HSE06 levels in VASP, 4 runs (99 to 102 atoms): 132 to 211 s each on 16 vCPUs (AMD EPYC).", "r²SCAN optical spectrum in VASP, 4 runs (99 to 102 atoms): 541 to 826 s each on 16 vCPUs (AMD EPYC, Intel Xeon).", "r²SCAN response to a field in VASP (again, by damped steps, as the Born charges had missed their sum rule) (99 atoms): 1,652 s on 16 vCPUs (AMD EPYC)."]}